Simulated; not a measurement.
{"formula": "HfZrPtCu", "space_group": "Amm2", "property": "magnetic ground state among collinear orders", "method": {"name": "r²SCAN", "program": "dft", "known_error": "On metals with no moment on V to Ni or in an f shell in our tests, it told rightly whether a magnet has a net moment or is an antiferromagnet in 4 of 7, gave moments to 7 of 18 that have no magnetic order, and made weak magnets' moments several times too large. Its competing phases and elements may have used any of our builds. Put on one zero, their energies agreed within 0.13 meV per atom in nine of ten, but about one magnetic run in fifty ended in another state."}, "notes": ["The moments are spins alone, and a site's is that within a sphere whose radius is about 0.4 of its atom's shortest bond.", "The values with spin–orbit coupling rest on a further run, with no atom moved and the spins started along c. All the others leave it out.", "The polarisation is averaged over about 0.1 eV."], "caution": "Some of these results are doubtful; see the notes after them.", "structure": {"cell": {"a": 4.206, "b": 3.381, "c": 10.22}, "sites": [["Hf", "2a", 0, 0, 0], ["Zr", "2b", 0.5, 0, 0.2852], ["Pt", "2b", 0.5, 0, 0.5593], ["Cu", "2a", 0, 0, 0.7264]], "relaxed_in": "r²SCAN", "starting_structure": "a calculated one from the Alexandria database"}, "values": {"magnetic_order": "ferromagnetic", "kind_of_order_is_decided_in_this_method": false, "net_moment_μB_per_formula_unit": 0.29, "magnetisation_T": 0.046, "site_moments_μB": {"Zr": 0.11}, "spin_polarisation_at_fermi_level_percent": 15, "with_spin_orbit": {"net_spin_moment_μB_per_formula_unit": 0.27}, "without_it_on_the_same_k_points": {"net_spin_moment_μB_per_formula_unit": 0.29}, "list_of_orders": [{"order": "parallel spins", "energy_meV_per_magnetic_atom": 0}, {"order": "no moments", "energy_meV_per_magnetic_atom": 3.6}]}, "ground_state": {"method": "r²SCAN", "program": "dft", "energy_above_hull_meV_per_atom": 23}, "notes_on_the_results": {"notes": ["By their coarse meshes of k-points, the list's energies can be several meV off.", "The magnetic order is undecided, since the lowest states are too close to rank with confidence. The values are for one of them. DFT often gives a metal weak moments that the real one lacks, so this one's may not be real.", "No state is clearly lower than this one, of those found from seven collinear starts. The list's distances and energies, per Zr, are from rougher runs with fewer k-points, on the structure relaxed from parallel spins. With the two compared states relaxed and with the full k-points, the best other state lies 4.0 meV per Zr higher. One rougher run, whose opposed spins are slight within the atomic spheres, ended 1.0 meV per Zr below parallel spins, and isn't counted among the other states."]}}